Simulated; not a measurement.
{"formula": "Sc12RuIn3", "space_group": "P4/mmm", "property": "magnetic moments under pressure", "method": {"name": "r²SCAN, from cells of slightly less and more volume with the shape and atoms relaxed, at 0 K", "program": "dft", "known_error": "In our tests of r²SCAN on three strongly magnetic metals, the net moment's fall with pressure was within 12% of the measured one in two of them, but three times too small in YFe₂, and in 29 crystals whose d ln m/d ln V was 1 or more, another meta-GGA found no magnetic order in half, and typically differed by a factor of two in the rest."}, "notes": ["The remaining notes are on the crystal's structure and ground state.", "r²SCAN can give a metal moments that are too large, or that the real one lacks, and can choose the wrong order."], "caution": "Some of these results are doubtful; see the notes after them.", "values": {"log_moment_slope_with_log_volume": 0.0, "hydrostatic_bulk_modulus_GPa": 69.3}, "structure": {"cell": {"a": 4.557, "c": 17.225}, "sites": [["Sc", "1a", 0, 0, 0], ["Sc", "1b", 0, 0, 0.5], ["Sc", "2g", 0, 0, 0.2396], ["Sc", "4i", 0, 0.5, 0.1056], ["Sc", "4i", 0, 0.5, 0.3694], ["Ru", "1c", 0.5, 0.5, 0], ["In", "1d", 0.5, 0.5, 0.5], ["In", "2h", 0.5, 0.5, 0.2403]], "relaxed_in": "r²SCAN", "starting_structure": "a calculated one from the Alexandria database"}, "ground_state": {"method": "r²SCAN", "program": "dft", "energy_above_hull_meV_per_atom": 80, "magnetic_order": "ferromagnetic", "kind_of_order_is_decided_in_this_method": false}, "notes_on_the_results": {"notes": ["With 2% less and more volume (steps of 0.02 in ln V), and the shape and atoms relaxed, in the same magnetic order, the pressure changes by +1.44 and −1.33 GPa, which is a bulk modulus of 69.3 GPa. Each 1% of volume changes a by 0.34% and c by 0.31%.", "The integral of the spin density's size, which is 0.40 μB per atom, changes by −0.02% when squeezed and by −0.02% when stretched, so d ln m/d ln V is 0.00. The net moment changes by +0.018 and −0.020 μB per formula unit.", "Its elastic constants didn't settle whether the structure is mechanically stable, and these results are for it with its symmetry kept.", "The remaining notes are on the crystal's structure and ground state.", "The magnetic order is undecided, since the lowest states are too close to rank with confidence."]}, "run_times": {"this_property": ["r²SCAN relaxation in a fixed cell, 5 runs (16 atoms, 256 k-points, spin-polarised): from 32 s (1 step) to 99 s (3 steps) on 16 vCPUs (Intel Xeon), summing to 4.8 min."]}}